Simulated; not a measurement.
{"material": "amorphous Hf₈₄Mg₁₆ oxynitride with 21% N", "nominal_atomic_percent": {"Hf": 31.52, "Mg": 6.0, "N": 13.12, "O": 49.36}, "how_its_cells_were_made": "The learned potential PET-MAD-S 1.6 cooled 6 melts of about 101 atoms (starting temperature 4200 to 4500 K) at 93 to 300 K/ps, with its pressure corrected to DFT's, to 45% of their starting temperature, and then to 300 K in a few ps. VASP, in r²SCAN+rVV10 without spin, then relaxed each glass's atoms and volume at 0 K. Springs kept the hot anions from pairing. So fast a quench leaves more disorder than a real glass has, and the composition may really crystallise or unmix.", "cells": 6, "density": {"method": "The volume that VASP's r²SCAN+rVV10 gave after the learned potential's quench.", "known_error": "It was 4% from the measured density (root mean square) in 45 oxide glasses and dense films.", "g_per_cm3": 8.95}, "thermal_conductivity": {"method": "Calculated by the harmonic theory of Allen and Feldman, in r²SCAN+rVV10 without spin, by our plane-wave PAW DFT code. That relaxed each cell's atoms again at its volume, to 0.003 eV/Å, and found its force constants by perturbation theory, at 500 eV and Γ. They were interpolated to 4×4×4 wavevectors, with the long-ranged forces of the Born charges. A mode's diffusivity sums its couplings to the others by the heat flux, and we gave that sum's delta function a Gaussian's standard deviation of 1.1 to 1.2 meV, which is four spacings of the lower half of the modes. The modes have Bose–Einstein statistics, and the structure is frozen at every temperature. Anharmonicity, the long free paths of sound waves, any electrons' heat and a film's interfaces are left out.", "known_error": "It usually reads low, and it failed its check on films. For about 55 bulk oxide glasses at room temperature, it gave a median 0.8 of the measured value, and 0.65 to 1.1 for eight in ten. About a quarter of those were measured as diffusivities, which we multiplied by our own heat capacities. For 19 oxide and nitride films the median was 0.8 too, but that range was 0.5 to 1.6, and it predicted the changes between one laboratory's films no better than assuming none. In–Zn and In–Ga–Zn oxides read 0.45 to 0.75, and no oxide of Hf or Zr could be checked. Other temperatures are nearly unchecked, and the cold values can be much lower still, as Si₃N₄'s was at 100 K.", "numerical_tests": "In tests on three to fourteen oxide cells each, other k-points, a higher cutoff or HSE06 moved the value at 300 K by under 2%. Twice the atoms moved Al₂O₃'s by 2%, and SiO₂'s by −1 ± 8%. VASP's force constants, with our own sum, agreed within 3% in two cells.", "cautions": ["Some of these results are doubtful; see the notes after them."], "at_300_k_w_per_m_k": 0.805, "its_standard_error_over_the_cells": 0.01, "by_cell_at_300_k_w_per_m_k": {"1": 0.79, "2": 0.783, "3": 0.814, "4": 0.841, "5": 0.754, "6": 0.846}, "thermal_diffusivity_at_300_k_mm2_per_s": 0.322, "by_temperature_w_per_m_k": {"100 K": 0.397, "150 K": 0.545, "200 K": 0.66, "250 K": 0.744, "300 K": 0.805, "400 K": 0.881, "500 K": 0.924, "600 K": 0.949}, "notes_on_the_results": {"cautions": ["In cells 2 and 4, the Bragg reflections are near or over our limit for a glass, so there may be some crystalline order."]}}, "minimum_thermal_conductivity": {"method": "Cahill and Pohl's formula, for comparison, with the speeds of sound from Voigt's averages of VASP's r²SCAN+rVV10 elastic constants. For those a learned potential proposed how the ions follow a strain.", "known_error": "For about 75 oxides and nitrides, the value at 300 K was a median 1.0 times the measured one, and 0.7 to 1.6 for eight in ten. Such cells' Young's moduli average about a fifth under the measured ones, so the speeds are probably a tenth low.", "longitudinal_and_transverse_speeds_km_per_s": [4.87, 2.52], "at_300_k_w_per_m_k": 0.92, "at_high_temperature_w_per_m_k": 1.0}, "thermodynamics": {"method": "Our harmonic sums over the same r²SCAN+rVV10 modes of our DFT code, at constant volume.", "known_error": "They weren't checked against measurements. They leave out anharmonicity, expansion, the glass transition and the configurational entropy.", "heat_capacity_j_per_g_k": {"100 K": 0.118, "150 K": 0.175, "200 K": 0.22, "250 K": 0.254, "300 K": 0.279, "400 K": 0.311, "500 K": 0.33, "600 K": 0.341}, "vibrational_entropy_at_300_k_j_per_k_and_mole_of_atoms": 20.2, "zero_point_energy_mev_per_atom": 67.8}, "vibrations": {"method": "Our sums over the same harmonic r²SCAN+rVV10 modes and Allen–Feldman diffusivities of our DFT code, with the cells pooled. A participation ratio is 1 where all atoms share a mode's energy equally.", "known_error": "They weren't checked against measurements. In four cells of various glasses, VASP's wavenumbers agreed within about 5 cm⁻¹ (root mean square). So small a cell describes the lowest band poorly, and overstates a localised mode's participation ratio.", "columns": ["per cent of the modes", "their mean diffusivity in mm²/s", "per cent of the conductivity at 300 K", "their mean participation ratio at Γ", "per cent of the infrared intensity at Γ, by the Born charges of every cell"], "by_wavenumber_per_cm": {"0 to 50": [1.7, 0.831, 5.8, 0.19, 0.1], "50 to 100": [8.3, 0.458, 15.5, 0.24, 0.7], "100 to 150": [10.9, 0.37, 16.0, 0.26, 1.3], "150 to 200": [8.9, 0.318, 11.0, 0.3, 2.6], "200 to 250": [7.5, 0.238, 6.7, 0.32, 5.4], "250 to 300": [6.3, 0.245, 5.5, 0.31, 10.6], "300 to 350": [6.8, 0.281, 6.4, 0.3, 13.7], "350 to 400": [6.7, 0.295, 6.3, 0.32, 13.0], "400 to 450": [6.8, 0.319, 6.4, 0.33, 14.0], "450 to 500": [7.1, 0.298, 5.8, 0.3, 10.7], "500 to 550": [6.6, 0.287, 4.7, 0.29, 10.3], "550 to 600": [5.8, 0.262, 3.4, 0.27, 6.5], "600 to 650": [4.7, 0.253, 2.4, 0.24, 4.5], "650 to 700": [3.5, 0.263, 1.7, 0.23, 2.4], "700 to 750": [3.5, 0.258, 1.5, 0.2, 1.7], "750 to 800": [3.0, 0.188, 0.8, 0.15, 1.5], "800 to 850": [1.5, 0.092, 0.2, 0.08, 0.8], "850 to 900": [0.4, 0.036, 0.0, 0.03, 0.3]}}, "dielectric_response": {"method": "Perturbation theory in r²SCAN+rVV10 by our DFT code, on a shifted 2×2×2 mesh, with the ions' part from the harmonic modes at Γ. One soft mode can dominate that part in a cell, so these are medians over every cell.", "known_error": "These weren't themselves checked against measurements. In 356 oxide cells both constants were a median 2% above those of a method in VASP, whose static constant erred by about 25% against measured oxides. That one was 1.6 to 1.8 times too high for five of nine films with much La or Zr, and only 0.4 to 0.6 of the four highest measured constants, those of Nb₂O₅, SrTa₂O₆, LaLuO₃ and a bismuth borate.", "electronic_dielectric_constant": 4.77, "static_dielectric_constant": 19.8, "mean_born_charges_e": {"Hf": 4.84, "Mg": 2.17, "N": -3.1, "O": -2.53}}, "notes_on_the_results": {"remarks": ["1 of the 6 melts showed Bragg peaks at first, and ended amorphous only when cooled again, faster."]}, "run_times": ["r²SCAN+rVV10 relaxation, perturbation theory with a field and Allen–Feldman sums in our DFT code, 6 runs (96 to 104 atoms): 636 to 1,018 s each on 16 vCPUs (AMD EPYC)."]}